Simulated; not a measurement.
{"formula": "Pb2CdBr6", "space_group": "P-3", "property": "electric field gradients and quadrupole couplings", "method": {"name": "r²SCAN+rVV10", "program": "dft", "known_error": "In our tests on 74 crystals, 83 quadrupole couplings of various elements lay typically 10% from the measured ones, and within 25% four times in five, though small ones can be far off."}, "notes": ["The gradients are for atoms at rest. Vzz is the tensor's principal value of largest size. A coupling is the size of eQVzz/h, for the isotope's tabulated quadrupole moment Q (Stone, IAEA, INDC(NDS)-0833, 2021).", "Spin–orbit coupling is left out, which can move the gradients at and beside Pb. In our tests it moved some heavy elements' by next to nothing, and Bi's in Bi₂Se₃ by over half.", "We haven't compared a gradient at Pb with measurement, so the known error doesn't cover it.", "The remaining notes are on the crystal's structure and ground state.", "Without spin–orbit coupling, the gap in r²SCAN+rVV10 of a halide of Tl or Pb is typically about 10% too narrow.", "With spin–orbit coupling a gap in r²SCAN+rVV10 is usually too narrow, so it needn't be nearer the real one than the gap without."], "caution": "The crystal's structure or ground state is in some doubt; see the notes after the results.", "values": {"sites": {"Pb": {"Vzz_1e21_V_per_m2": 0.82, "asymmetry": 0.0}, "Cd": {"Vzz_1e21_V_per_m2": 2.56, "asymmetry": 0.0}, "Br": {"Vzz_1e21_V_per_m2": 7.54, "asymmetry": 0.62, "Vzz_axis": "at 39° to its shortest bond (to Cd)", "isotope": "79Br", "quadrupole_coupling_size_MHz": 56.3, "highest_NQR_line_MHz": 29.9}}}, "structure": {"cell": {"a": 7.454, "c": 5.845}, "sites": [["Pb", "2d", "1/3", "2/3", 0.0929], ["Cd", "1a", 0, 0, 0], ["Br", "6g", 0.0723, 0.3475, 0.7465]], "relaxed_in": "r²SCAN+rVV10", "starting_structure": "a calculated one, made by putting other elements into a structure from the Materials Project or the Crystallography Open Database and relaxing it with the learned potential PET-OMat"}, "ground_state": {"method": "r²SCAN+rVV10", "program": "dft", "energy_above_hull_meV_per_atom": 28, "magnetic_order": "none"}, "notes_on_the_results": {"notes": ["By Löwdin's projections, Br's p orbital along the axis of Vzz holds 1.79 electrons, and the two across it 1.83 each on average. These counts move charge from anions to cations, so they compare only between sites with like neighbours, and to about 0.03 electron. In our tests an imbalance of under 0.2 electron followed the gradient poorly.", "The remaining notes are on the crystal's structure and ground state.", "The crystal's relaxation moved far from the starting structure."]}, "run_times": {"this_property": ["r²SCAN+rVV10 single point with electric field gradients (9 atoms, 175 k-points): 27 s on 4 vCPUs (Intel Xeon).", "r²SCAN+rVV10 single point (9 atoms, 175 k-points): 26 s on 4 vCPUs (Intel Xeon).", "Together these used 3.5 vCPU-minutes."]}}